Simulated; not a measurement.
{"formula": "Ca2CuO2F2", "space_group": "I4/mmm", "property": "electric field gradients and quadrupole couplings", "method": {"name": "r²SCAN+U (U = 3 eV on Cu)", "program": "dft", "known_error": "In our tests on 74 crystals, none a known magnet or with a U, 83 quadrupole couplings lay typically 10% from the measured ones, but small ones can be far off, and in four salts with nearly degenerate d orbitals Fe's Mössbauer splittings were mostly 1.6 to 3 times too large."}, "notes": ["The gradients are for atoms at rest. Vzz is the tensor's principal value of largest size. A coupling is the size of eQVzz/h, for the isotope's tabulated quadrupole moment Q (Stone, IAEA, INDC(NDS)-0833, 2021).", "The gradients are those of the magnetic state, whose order, uneven filling of the orbitals or slight distortion can give a site a gradient or an asymmetry that the structure's symmetry forbids. Where it makes a site's atoms differ, the largest is given. An NQR line leaves out the hyperfine field of that order, which would split it.", "The remaining notes are on the crystal's structure and ground state.", "In our tests on ten oxides and oxychlorides of divalent Cu, the gap in r²SCAN with a U missed measured ones by 0.4 eV on average, and was from 1.0 too narrow to 0.4 too wide.", "r²SCAN+U can choose the wrong magnetic order, or give one to a crystal that really has none."], "caution": "The crystal's structure or ground state is in some doubt; see the notes after the results.", "values": {"sites": {"Ca": {"Vzz_1e21_V_per_m2": -0.52, "asymmetry": 0.0, "isotope": "43Ca", "quadrupole_coupling_size_MHz": 0.517, "highest_NQR_line_MHz": 0.111}, "Cu": {"Vzz_1e21_V_per_m2": -2.91, "asymmetry": 0.0, "Vzz_axis": "along c", "isotope": "63Cu", "quadrupole_coupling_size_MHz": 15.5, "highest_NQR_line_MHz": 7.73}, "O": {"Vzz_1e21_V_per_m2": 11.0, "asymmetry": 0.34, "isotope": "17O", "quadrupole_coupling_size_MHz": 6.8, "highest_NQR_line_MHz": 2.0}, "F": {"Vzz_1e21_V_per_m2": 0.39, "asymmetry": 0.0}}}, "structure": {"cell": {"a": 3.848, "c": 11.754}, "sites": [["Ca", "4e", 0, 0, 0.3652], ["Cu", "2a", 0, 0, 0], ["O", "4c", 0, 0.5, 0], ["F", "4d", 0, 0.5, 0.25]], "relaxed_in": "r²SCAN+U (U = 3 eV on Cu)", "starting_structure": "a calculated one, made by putting other elements into a structure from the Materials Project or the Crystallography Open Database and relaxing it with the learned potential PET-OMat"}, "ground_state": {"method": "r²SCAN+U", "program": "dft", "energy_above_hull_meV_per_atom": 13, "magnetic_order": "antiferromagnetic"}, "notes_on_the_results": {"notes": ["By Löwdin's projections, Cu's d orbitals hold 9.34 electrons, and dxy + dx²−y² − (dxz + dyz)/2 − dz² is −0.52, with z along the axis of Vzz. These counts move charge from anions to cations, so they compare only between sites with like neighbours, and to about 0.03 electron. A positive imbalance makes Vzz more positive, but uneven p orbitals, which aren't counted, often outweigh it.", "The remaining notes are on the crystal's structure and ground state.", "The electrons with a U may settle in several states, and this is the lowest that a search found in this cell."]}, "run_times": {"this_property": ["r²SCAN+U single point with electric field gradients (14 atoms, 256 k-points, spin-polarised): 12 s on 16 vCPUs (AMD EPYC).", "r²SCAN+U single point (14 atoms, 256 k-points, spin-polarised): 18 s on 16 vCPUs (AMD EPYC).", "Together these used 8.0 vCPU-minutes."]}}